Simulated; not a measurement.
{"title": "On NiCl₂(10-14), Sn(acac)₂ hands one acac to one Ni atom, and leaves with one of the surface's halogen atoms", "sort": "barrier of a ligand exchange", "process": "A model of a step in thermal atomic layer etching. Materials and reagents are varied systematically, so this pair needn't be a known or workable etch.", "equation": "Cl* + Sn(acac)₂ → acac* + SnCl(acac)", "notation": "A star marks what is bound to the surface. Each gas is the one written molecule, though some would condense or form dimers, as those of Al and Ga do strongly. acac is acetylacetonate.", "surface": "NiCl₂(10-14). The reacting atom is one of the top Ni atoms, chosen for its low coordination. It starts with 5 Cl as neighbours, of which no Cl is terminal. Only paths that hand the ligand to that atom were searched.", "series": [{"series": "On chlorides, heavier halides and chlorinated surfaces, Sn(acac)₂ hands one acac to a metal atom, and leaves with one of the surface's halogen atoms", "what_changes": "the surface", "here": "NiCl₂(10-14)"}, {"series": "On the (10-14) face of a dichloride of the CdCl₂ type, Sn(acac)₂ hands one acac to a metal atom, and leaves with one of the surface's halogen atoms", "what_changes": "the compound", "here": "NiCl₂"}], "method": {"slab": "The slab was cut from the crystal, at r²SCAN+rVV10's lattice, as a stoichiometric and nonpolar one whose ending the learned potential PET-MAD chose. Both its sides were relaxed in r²SCAN+rVV10 before its lowest atoms were held. Its ions start in high spin, all parallel. The searches for lower electronic states keep that order, and no Hubbard U is used. For this record DFT relaxed all but the 18 held atoms of the slab's 72 (Ni₂₄Cl₄₈), in a periodic cell of 12.48 by 12.48 Å at 112° (1.44 nm²) that is 27.5 Å high.", "dft": "Plane-wave PAW DFT, with a cutoff of 540 eV (around which the plane waves fade out), the Γ point alone, Gaussian smearing of 0.02 eV and a dipole correction. Each gas is one molecule in a box, at the same cutoff. Structures were converged on r²SCAN+rVV10's own forces, to 0.03 eV/Å unless a doubt says otherwise, by our optimiser, in which a learned potential only chooses the next point. Each energy is then a single point with a search for lower electronic states, magnetic ones included. The values in HSE06-D3(BJ), rev-vdW-DF2, RPBE and ωB97M-V are such single points on r²SCAN+rVV10's structures, and not those methods' own minima or saddles. RPBE has no dispersion term, so can put a state that dispersion binds, as it does a large adsorbed molecule, far too high.", "search": "Paths were searched with the potential PET-MAD (PET-MAD-S 1.6, learned from r²SCAN without spin), with D3(BJ) added. From 64 choices of reacting atoms it relaxed 446 poses with the bonds half made, tried to climb from 86 of them to saddles, and drove the bonds from 30 other starts, and found 26 paths, repeats included. The choices were of these sorts: Sn goes to a bridging Cl of the same Ni atom; Sn goes to a bridging Cl that isn't bonded to that Ni atom. 2 of the lowest paths were then tried in the DFT run that was kept. The record gives one that runs downhill from the gas if there is one, and otherwise the lowest, preferring those without side reactions. A lower path, or another reaction altogether, may exist. Any barrier between the gas and the path's start wasn't searched for in DFT. Where a path's products lie above its saddle, it was ranked mostly by their energy in the potential. That potential was shown Mg in place of Ni, and Zn for the reacting atom. The potential also searched for deeper bound states, from about 30 starts in which the ligand had already passed. In r²SCAN+rVV10, none had a rise to the products over 0.1 eV above the path's largest.", "warnings": "The optimiser's points go through the program's interface for dynamics, which can warn of a trajectory's energy whenever the search jumps to an unrelated structure. A real change of electronic state at a given structure shows against its single point, and is then listed as a doubt."}, "known_errors": ["This sort missed our check against the temperatures at which chlorosilanes begin to exchange Cl for F on fluoride powders, which tests only an order. Over 14 cases, the path's highest point over the free reagent in r²SCAN+rVV10 put 16 of 22 like pairs (73%) in the measured order, where the mark was 75% and chance gives 50%. No other reagent or sort of surface was tested. Si(CH₃)₄, which doesn't react, lay above SiCl₄ on 5 of the 5 fluorides that have both values, where the mark was 5 of 6. No single step's measured barrier was found.", "A search with twice the effort and another seed led DFT to a highest saddle or a product over 0.1 eV lower in 8 of 28 repeated cases (by up to 1.19 eV), and to another sort of outcome in 3. On bare oxides alone, it found a lower one in 4 of 7. A finer k-mesh changed 14 cases' energies by 0.003 eV on average (0.4% of their mean size), and by at most 0.01.", "Molecules and crystals passed our check of the changes between like cases, against measured or tabulated enthalpies, which include the vibrations that these energies lack. r²SCAN+rVV10's mean errors, with their shares of the enthalpies' mean size, were 0.17 eV (5%) for 19 sublimations of halides, 0.10 eV (9%) for 13 gaseous dimers and adducts, 0.31 eV (33%) for 9 gas reactions that each exchange two to four F for Cl (half of it from InF₃ alone) and 0.33 eV (35%) for 4 reactions that form gaseous acetylacetonates. In the first two groups its values mostly lie above the enthalpies. On r²SCAN+rVV10's structures the four shares were 4, 8, 50 and 52% in HSE06-D3(BJ); 11, 10, 39 and 46% in rev-vdW-DF2; 43, 42, 41 and 53% in RPBE; 4, 5, 35 and 24% in ωB97M-V.", "Energies are electronic ones, extrapolated to no smearing, with no zero-point, thermal or entropy terms and no spin–orbit coupling. They hold for this slab and coverage, and the slab's size wasn't varied for this case."], "doubts": ["Some of these results are doubtful; see the notes after them."], "reacting_bonds": {"site_and_mechanism": "Sn goes to a bridging Cl of the same Ni atom", "bonds_to_form": ["O88–Ni23", "Sn73–Cl61"], "bonds_to_break": ["Sn73–O88", "Sn73–O94"], "bonds_free_to_break_or_stay": ["Cl61–Ni23"]}, "outcome": "No saddle was found. The atoms were dragged into the product's bonding, and fell out of it when they were let go. So as far as it was followed, the step needs only the rise to the products apart. The rest of the way to the gas wasn't calculated.", "values": [{"quantity": "rise with no saddle", "definition": "The energy of the products apart less that of the adsorbed complex. r²SCAN+rVV10 found no saddle on the way. The other methods didn't test for one.", "eV": {"rev-vdW-DF2": 1.14, "RPBE": -0.36, "ωB97M-V": 1.37}}, {"quantity": "largest rise", "definition": "Each method's own largest rise from one state to a later one, between the reactants and the products, among the states that it calculated. In r²SCAN+rVV10 it's from the adsorbed complex to the products apart.", "eV": {"rev-vdW-DF2": 1.14, "RPBE": 0.4, "ωB97M-V": 1.37}}, {"quantity": "adsorption energy", "definition": "The energy of the adsorbed complex less that of the reactants apart. It's negative where the gas binds. That state is a chemically bound adduct, with Sn73–Cl66 formed. Only places near the reacting sites were searched.", "eV": {"r²SCAN+rVV10": -1.56, "HSE06-D3(BJ)": -1.53, "rev-vdW-DF2": -1.34, "RPBE": 0.4, "ωB97M-V": -1.7}, "agreement": "The slab's 4 methods with dispersion agree on the sign, and span 0.36 eV, or 23% of r²SCAN+rVV10's value. RPBE, without dispersion, has the opposite sign to r²SCAN+rVV10."}, {"quantity": "reaction energy", "definition": "The energy of the products apart less that of the reactants apart. It's negative where the step releases energy. The surface after was relaxed from this path's end, and may not be in its lowest form.", "eV": {"r²SCAN+rVV10": -0.31, "HSE06-D3(BJ)": -0.29, "rev-vdW-DF2": -0.2, "RPBE": 0.04, "ωB97M-V": -0.34}, "agreement": "The slab's 4 methods with dispersion agree on the sign, and span 0.14 eV, or 45% of r²SCAN+rVV10's value. RPBE, without dispersion, has the opposite sign to r²SCAN+rVV10."}], "notes": ["HSE06-D3(BJ)'s values are less sure, since the program warned of the surface after the step (dispersion reference change)."], "states": {"about": "All of these are r²SCAN+rVV10's, unless a key names another method. An atom's number is its place in the cell, and a bonded neighbour is any atom within about 1.3 times the sum of the covalent radii, which at a saddle can be a mere contact. Energies count from the surface before the step, with any arriving gas far away. Stiff vibrations are the harmonic ones above 1300 cm⁻¹, of the atoms around the reacting bonds alone. Atoms' moments are Hirshfeld's. A slab's gap and edges are those of the whole thin slab at its k-points, surface states and underside included, so they aren't the material's own. Where a molecule has no bound empty level, its LUMO is a state of its box. The dipole is the whole cell's, and is positive where its positive end is on top.", "in_order": [{"state": "the surface before the step", "is": "a minimum", "lengths_Å": {"Cl61–Ni23": 2.3}, "bonded_neighbours_Å": {"Ni23": "Cl66 2.30, Cl61 2.30, Cl48 2.32, Cl57 2.41, Cl58 2.41", "Cl61": "Ni24 2.30, Ni23 2.30"}, "bader_charges_e": {"Ni23": 1.11, "Cl61": -0.57}, "moments_muB": {"cell": 48.0, "Ni23": 1.62}, "gap_eV": {"r²SCAN+rVV10": 1.77, "HSE06-D3(BJ)": 3.66}, "band_edges_from_the_vacuum_eV": {"r²SCAN+rVV10": {"highest_filled": -6.74, "lowest_empty": -4.97}, "HSE06-D3(BJ)": {"highest_filled": -7.54, "lowest_empty": -3.88}}, "dipole_e_Å": 0.0}, {"state": "the arriving gas", "is": "a molecule of SnC₁₀H₁₄O₄", "lengths_Å": {"Sn73–O88": 2.26, "Sn73–O94": 2.15}, "stiff_vibrations_per_cm": [1402, 1562], "bonded_neighbours_Å": {"Sn73": "O80 2.15, O94 2.15, O74 2.26, O88 2.26", "O88": "C89 1.26, Sn73 2.26", "O94": "C92 1.28, Sn73 2.15"}, "bader_charges_e": {"Sn73": 1.45, "O88": -1.24}, "homo_lumo_gap_eV": {"r²SCAN+rVV10": 3.74, "HSE06-D3(BJ)": 4.61}}, {"state": "the adsorbed complex", "is": "a minimum off the path, the lowest that was found with the gas whole, which may lie at another site", "energy_eV": -1.56, "lengths_Å": {"Sn73–O88": 2.55, "Sn73–O94": 2.17, "O80–Ni23": 2.1, "O88–Ni22": 2.12}, "stiff_vibrations_per_cm": [1394, 1541], "bonded_neighbours_Å": {"Ni22": "O88 2.12, Cl65 2.35, Cl66 2.38, Cl57 2.41, Cl55 2.44, Cl46 2.51", "Ni23": "O80 2.10, Cl66 2.34, Cl61 2.35, Cl48 2.41, Cl58 2.43, Cl57 2.43", "Sn73": "O94 2.17, O80 2.25, O74 2.27, O88 2.55, Cl66 2.83", "O80": "C78 1.31, Ni23 2.10, Sn73 2.25", "O88": "C89 1.28, Ni22 2.12, Sn73 2.55", "O94": "C92 1.27, Sn73 2.17"}, "bader_charges_e": {"Ni22": 1.17, "Ni23": 1.16, "Sn73": 1.47, "O88": -1.23, "O94": -1.26, "sum over the atoms from the gas": 0.1}, "moments_muB": {"cell": 48.0, "Ni23": 1.6}, "gap_eV": {"r²SCAN+rVV10": 1.54, "HSE06-D3(BJ)": 3.07}, "dipole_e_Å": 1.0, "other_bonds_since_the_reactants": "Ni22–O88, Ni23–O80 and Cl66–Sn73 formed"}, {"state": "the path's start", "is": "a minimum", "energy_eV": -1.27, "lengths_Å": {"O88–Ni23": 2.04, "Sn73–Cl61": 3.05, "Sn73–O88": 2.55, "Sn73–O94": 2.15, "Cl61–Ni23": 2.38}}, {"state": "the path's end", "is": "no minimum, but the point to which the atoms were dragged", "energy_eV": -0.66, "lengths_Å": {"O88–Ni23": 1.93, "Sn73–Cl61": 2.7, "Sn73–O88": 3.13, "Sn73–O94": 2.63, "Cl61–Ni23": 2.48}}, {"state": "the surface after the step", "is": "a minimum", "lengths_Å": {"O88–Ni23": 1.95}, "stiff_vibrations_per_cm": [1348, 1563], "bonded_neighbours_Å": {"Ni23": "O88 1.95, O94 2.08, Cl66 2.39, Cl58 2.43, Cl57 2.45, Cl48 2.46", "O88": "C89 1.26, Ni23 1.95", "O94": "C92 1.31, Ni24 2.06, Ni23 2.08"}, "bader_charges_e": {"Ni23": 1.21, "O88": -1.19, "O94": -1.22}, "moments_muB": {"cell": 48.0, "Ni23": 1.62}, "gap_eV": {"r²SCAN+rVV10": 1.5, "HSE06-D3(BJ)": 3.18}, "band_edges_from_the_vacuum_eV": {"r²SCAN+rVV10": {"highest_filled": -5.88, "lowest_empty": -4.38}, "HSE06-D3(BJ)": {"highest_filled": -6.5, "lowest_empty": -3.32}}, "dipole_e_Å": 0.57, "other_bonds_since_the_reactants": "Ni23–O94 and Ni24–O94 formed"}, {"state": "the leaving gas", "is": "a molecule of SnC₅H₇O₂Cl", "lengths_Å": {"Sn73–Cl61": 2.41}, "bonded_neighbours_Å": {"Cl61": "Sn73 2.41", "Sn73": "O74 2.13, O80 2.13, Cl61 2.41"}, "bader_charges_e": {"Cl61": -0.66, "Sn73": 1.33}, "homo_lumo_gap_eV": {"r²SCAN+rVV10": 3.69, "HSE06-D3(BJ)": 4.46}}]}, "structures": {"about": "Positions in Å of the reacting groups and the atoms that hold them, with the vacuum along +z. The minima and saddles are r²SCAN+rVV10's. The slab is periodic in its plane, so two bonded atoms may be printed a cell apart.", "the path's start": "Ni23 9.67 2.00 13.72; Ni24 12.53 0.00 13.40; Cl48 9.74 2.12 11.25; Cl57 9.12 4.38 13.58; Cl58 12.08 2.34 13.54; Cl61 10.26 -0.30 13.54; Cl66 7.32 1.73 13.73; Sn73 8.58 -0.50 16.08; O74 8.56 -2.57 16.91; C75 9.53 -3.39 16.86; C76 9.16 -4.85 16.94; C77 10.89 -3.03 16.81; C78 11.36 -1.72 16.84; C79 12.81 -1.46 17.12; O80 10.65 -0.67 16.68; H81 9.99 -5.50 16.68; H82 8.31 -5.04 16.28; H83 8.83 -5.08 17.95; H84 11.62 -3.83 16.83; H85 13.18 -0.65 16.50; H86 13.42 -2.35 16.97; H87 12.90 -1.14 18.17; O88 9.63 1.80 15.76; C89 10.10 2.49 16.73; C90 11.08 3.59 16.43; C91 9.78 2.27 18.08; C92 8.96 1.30 18.65; C93 8.70 1.35 20.13; O94 8.37 0.33 18.05; H95 12.06 3.15 16.24; H96 11.17 4.27 17.28; H97 10.80 4.15 15.54; H98 10.22 2.97 18.77; H99 9.21 2.18 20.61; H100 9.01 0.41 20.58; H101 7.62 1.44 20.29", "the surface after the step": "Ni23 9.83 2.14 13.82; Ni24 12.56 0.20 13.57; Cl48 9.80 2.11 11.36; Cl57 9.16 4.48 13.56; Cl58 12.21 2.54 13.59; Cl66 7.47 1.74 13.87; O88 9.83 2.50 15.74; C89 9.53 1.61 16.58; C90 9.07 2.10 17.92; C91 9.59 0.22 16.34; C92 10.17 -0.40 15.25; C93 10.37 -1.88 15.30; O94 10.59 0.24 14.19; H95 9.57 3.03 18.16; H96 9.23 1.36 18.71; H97 8.00 2.30 17.85; H98 9.26 -0.43 17.14; H99 11.29 -2.11 15.84; H100 10.46 -2.30 14.31; H101 9.55 -2.35 15.84"}, "notes_on_the_results": {"doubts": ["Another proposed path, which might be lower, came to nothing in DFT. The path has a hump, at which no saddle was found.", "In the adsorbed complex the molecule comes within 2.9 Å of its periodic image, so the values are those of a crowded layer.", "The path was followed only to where the leaving halogen is still bonded to the surface, so a saddle may follow, and the rise may be larger.", "In the adsorbed complex, from which the rise with no saddle counts, the gas is bonded to Cl66 and not to the reacting site. In r²SCAN+rVV10 0.30 eV of that value is its move from there to the path's start."]}, "run_times": ["search for a molecule's low forms with the learned potential OrbMol-v2, 2 runs (16 to 29 atoms): 49 to 932 s each on 8 vCPUs (AMD EPYC, Intel Xeon).", "search for the step's paths with the learned potential PET-MAD and D3(BJ), 2 runs (101 atoms): 4,864 to 8,436 s each on 16 vCPUs (AMD EPYC, Intel Xeon).", "r²SCAN+rVV10 relaxation, with the learned potential PET-MAD choosing the steps, 18 runs (72 to 101 atoms): 124 to 1,209 s each on 16 vCPUs (AMD EPYC, AMD EPYC 9755, Intel Xeon, Intel Xeon 6975P-C).", "r²SCAN+rVV10 single point, with a search for lower electronic states, 20 runs (72 to 101 atoms): 85 to 331 s each on 16 vCPUs (AMD EPYC, AMD EPYC 9755, Intel Xeon, Intel Xeon 6975P-C).", "r²SCAN+rVV10 relaxation of a molecule in the DFT code, with the learned potential PET-MAD choosing the steps (29 atoms): 115 s on 16 vCPUs (AMD EPYC).", "r²SCAN+rVV10 single point of a molecule in the DFT code, with a search for lower electronic states, 2 runs (29 atoms): 32 to 47 s each on 16 vCPUs (AMD EPYC).", "r²SCAN+rVV10 search for saddles and their ends in the DFT code, with the learned potential PET-MAD choosing the steps, 2 runs (101 atoms): 26,538 to 42,415 s each on 16 vCPUs (Intel Xeon, Intel Xeon 6975P-C).", "search for the lowest product with the learned potential PET-MAD and D3(BJ) (101 atoms): 403 s on 16 vCPUs (AMD EPYC).", "r²SCAN+rVV10 relaxation of a molecule in the DFT code, with the learned potential PET-MAD choosing the steps, 3 runs (16 atoms): 47 to 51 s each on 8 vCPUs (AMD EPYC, AMD EPYC 9755).", "r²SCAN+rVV10 single point of a molecule in the DFT code, with a search for lower electronic states, 4 runs (16 atoms): 37 to 59 s each on 8 vCPUs (AMD EPYC, AMD EPYC 9755).", "rev-vdW-DF2 single point of a molecule in the DFT code, with a search for lower electronic states, 2 runs (29 atoms): 26 to 32 s each on 16 vCPUs (AMD EPYC).", "RPBE single point of a molecule in the DFT code, with a search for lower electronic states, 2 runs (29 atoms): 13 to 17 s each on 16 vCPUs (AMD EPYC).", "HSE06-D3(BJ) single point of a molecule in the DFT code, with a search for lower electronic states, 4 runs (16 to 29 atoms): 11 to 13 s each on one H200.", "ωB97M-V single point of a molecule in the DFT code, with a search for lower electronic states, 3 runs (16 to 29 atoms): 20 to 29 s each on one H200.", "rev-vdW-DF2 single point of a molecule in the DFT code, with a search for lower electronic states, 2 runs (16 atoms): 26 to 49 s each on 8 vCPUs (AMD EPYC).", "RPBE single point of a molecule in the DFT code, with a search for lower electronic states, 2 runs (16 atoms): 15 to 24 s each on 8 vCPUs (AMD EPYC).", "rev-vdW-DF2 single point, with a search for lower electronic states, 5 runs (72 to 101 atoms): 80 to 385 s each on 16 vCPUs (AMD EPYC, Intel Xeon).", "RPBE single point, with a search for lower electronic states, 5 runs (72 to 101 atoms): 45 to 668 s each on 16 vCPUs (AMD EPYC, Intel Xeon).", "HSE06-D3(BJ) single point, with a search for lower electronic states, 3 runs (72 to 101 atoms): 20 to 27 s each on one H100.", "ωB97M-V single point, with a search for lower electronic states, 3 runs (72 to 101 atoms): 65 to 80 s each on one H100.", "r²SCAN+rVV10 force constants by finite differences in the DFT code, 7 runs (29 to 101 atoms): 396 to 3,159 s each on 16 vCPUs (AMD EPYC, AMD EPYC 9755, Intel Xeon, Intel Xeon 6975P-C).", "r²SCAN+rVV10 force constants by finite differences in the DFT code (16 atoms): 102 s on 8 vCPUs (AMD EPYC).", "rev-vdW-DF2 single points on 2 structures in the DFT code, with a search for lower electronic states (101 atoms): 338 s on 16 vCPUs (AMD EPYC 9755).", "RPBE single points on 2 structures in the DFT code, with a search for lower electronic states (101 atoms): 186 s on 16 vCPUs (Intel Xeon 6975P-C).", "HSE06-D3(BJ) single points on 2 structures in the DFT code, with a search for lower electronic states (101 atoms): 46 s on one H100.", "ωB97M-V single points on 2 structures in the DFT code, with a search for lower electronic states (101 atoms): 119 s on one H100.", "search for bound states with the learned potential PET-MAD and D3(BJ) (101 atoms): 462 s on 16 vCPUs (AMD EPYC).", "HSE06-D3(BJ) single point, with a search for lower electronic states, 2 runs (72 to 85 atoms): 25 to 28 s each on one H200.", "ωB97M-V single point, with a search for lower electronic states, 2 runs (72 to 85 atoms): 49 to 62 s each on one H200.", "search for low forms with the learned potential PET-MAD and D3(BJ) (85 atoms): 607 s on 16 vCPUs (Intel Xeon).", "anneals by molecular dynamics, and relaxations with a learned potential, and not DFT (85 atoms): 97 s on one shared H100.", "r²SCAN+rVV10 relaxation of a molecule in the DFT code, with the learned potential OrbMol-v2 choosing the steps, 2 runs (16 to 29 atoms): 29 to 823 s each on 16 vCPUs (AMD EPYC).", "ωB97M-V single point of a molecule in the DFT code, with a search for lower electronic states (16 atoms): 20 s on one H100."]}